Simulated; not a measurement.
{"formula": "La2Ni12Si7", "space_group": "P-6", "property": "relaxed structure and formation energy", "method": {"name": "r²SCAN", "program": "dft", "known_error": "On alloys and other crystals with few anions or none in our tests, it missed measured formation enthalpies by 0.05 eV per atom and volumes by 1.5% on average. Its competing phases and elements may have used any of our builds. Put on one zero, their energies agreed within 0.13 meV per atom in nine of ten, but about one magnetic run in fifty ended in another state."}, "notes": ["A learned potential took the relaxation's first steps, and DFT finished it. No distortion of lower symmetry was looked for, except any that an order of spins or orbitals brings, so the crystal may be unstable against one.", "The hull is built from a list of measured and predicted phases of these elements, in the same method. Most of those were relaxed by a learned potential and then loosely by DFT, which in a few left the potential's cell as it was.", "In our tests the cohesive energies of 22 transition metals missed by 0.4 eV per atom on average, and a compound carries its elements' errors in proportion.", "The states at the Fermi level are averaged over about 0.1 eV.", "A label such as La1 counts that element's sites, in the structure's order.", "The formation energy is relative to double hcp La, ferromagnetic fcc Ni and diamond Si.", "Our list of phases has no other structure of this formula, so none was compared."], "values": {"formation_energy_eV_per_atom": -0.597, "energy_above_hull_meV_per_atom": 77, "cohesive_energy_eV_per_atom": 5.19, "band_gap_eV": 0.0, "states_at_fermi_level_per_eV_per_atom": 0.42, "unenhanced_sommerfeld_coefficient_mJ_per_K2_per_mol_of_atoms": 0.98, "density_g_per_cm3": 7.08, "volume_Å3_per_atom": 13.17, "magnetic_order": "none", "dimensions_of_bonding": 3, "is_polar": false, "nearest_neighbours_Å": {"Ni–Si": 2.2, "La–Ni": 3.0, "La–Si": 3.06}, "neighbours": {"La1": "6 Si at 3.06 Å, 12 Ni (6 at 3.09, 3 at 3.12 and 3 at 3.15 Å) and 2 La at 3.76 Å", "La2": "9 Ni (6 at 3.00 and 3 at 3.25 Å), 6 Si at 3.06 Å and 2 La at 3.76 Å [3 more Si at 3.62 Å]", "Ni1": "4 Si (2 at 2.30, 1 at 2.36 and 1 at 2.40 Å), 3 Ni (1 at 2.52 and 2 at 2.67 Å) and 3 La (2 at 3.00 and 1 at 3.15 Å)", "Ni2": "4 Si (1 at 2.20, 1 at 2.27 and 2 at 2.32 Å), 7 Ni at 2.52 to 2.75 Å and 1 La at 3.12 Å", "Ni3": "4 Si (2 at 2.37, 1 at 2.42 and 1 at 2.45 Å), 5 Ni (1 at 2.57, 2 at 2.62 and 2 at 2.67 Å) and 3 La (2 at 3.09 and 1 at 3.25 Å)", "Ni4": "5 Si (1 at 2.33, 2 at 2.45 and 2 at 2.49 Å) and 7 Ni at 2.57 to 2.75 Å", "Si1": "9 Ni (3 at 2.20 and 6 at 2.45 Å)", "Si2": "7 Ni at 2.27 to 2.49 Å and 2 La at 3.06 Å", "Si3": "7 Ni at 2.30 to 2.45 Å and 2 La at 3.06 Å [1 more La at 3.62 Å]"}, "shortest_distances_of_other_pairs_Å": {"Si–Si": 3.1}, "lowest_mixture_of_other_formulas": [{"formula": "LaNi5Si3", "space_group": "Cmcm", "share_of_atoms": 0.857, "formation_energy_eV_per_atom": -0.698, "structure_is_from": "Alexandria"}, {"formula": "Ni2Si", "space_group": "Pnma", "share_of_atoms": 0.143, "formation_energy_eV_per_atom": -0.529, "structure_is_from": "the Materials Project"}], "energy_above_that_mixture_meV_per_atom": 77}, "structure": {"cell": {"a": 9.21, "c": 3.764}, "sites": [["La", "1a", 0, 0, 0], ["La", "1d", "1/3", "2/3", 0.5], ["Ni", "3j", 0.1197, 0.386, 0], ["Ni", "3j", 0.3913, 0.1937, 0], ["Ni", "3k", 0.0293, 0.7493, 0.5], ["Ni", "3k", 0.5643, 0.1372, 0.5], ["Si", "1e", "2/3", "1/3", 0], ["Si", "3j", 0.0443, 0.6007, 0], ["Si", "3k", 0.2744, 0.027, 0.5]], "relaxed_in": "r²SCAN", "before_relaxation": {"source": "a calculated one from the Alexandria database", "space_group": "P-6", "cell": {"a": 9.275, "c": 3.794}, "sites": [["La", "1a", 0, 0, 0], ["La", "1d", "1/3", "2/3", 0.5], ["Ni", "3j", 0.1184, 0.3869, 0], ["Ni", "3j", 0.3905, 0.195, 0], ["Ni", "3k", 0.0312, 0.751, 0.5], ["Ni", "3k", 0.5628, 0.1353, 0.5], ["Si", "1e", "2/3", "1/3", 0], ["Si", "3j", 0.0471, 0.6022, 0], ["Si", "3k", 0.2728, 0.028, 0.5]]}}, "notes_on_the_results": {"notes": ["The relaxed crystal is itself among the listed phases, one from Alexandria.", "No lower state came from starting with parallel spins."]}, "run_times": {"relaxation_and_ground_state": ["The learned potential PET-OMat, first guess at the structure, which DFT may not use (21 atoms): 11 s on 4 vCPUs (AMD EPYC).", "r²SCAN single point, 5 runs (21 atoms): from 15 s (160 k-points, light settings) to 47 s (468 k-points) on 4 vCPUs, summing to 2.8 min.", "r²SCAN relaxation (21 atoms, 160 k-points, 6 steps): 1.7 min on 4 vCPUs (Intel Xeon Platinum 8488C).", "r²SCAN single point with band energies (21 atoms, 275 k-points, bands at 118 k-points): 76 s on 4 vCPUs (AMD EPYC 9R45).", "Together these used 24 vCPU-minutes."]}}